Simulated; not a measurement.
{"formula": "BaSrCdSb2", "space_group": "Cmc2_1", "property": "band gap", "method": {"name": "HSE06, without phonons or spin–orbit coupling, but for the values that name the coupling", "program": "dft", "known_error": "In our tests on 27 semiconductors to which it gave under 1 eV, HSE06 missed the measured gap by 0.2 eV on average."}, "notes": ["The change that spin–orbit coupling makes to the gap is from HSE06 made self-consistent with it.", "In our tests on 16 gaps under 4 eV, HSE06 with the coupling was 0.2 eV narrower than measured on average, and it can be 1 eV narrower in an ionic crystal.", "Coordinates of k are in the reciprocal axes of the conventional cell."], "structure": {"cell": {"a": 4.838, "b": 18.601, "c": 7.778}, "sites": [["Ba", "4a", 0, 0.2018, 0], ["Sr", "4a", 0, 0.023, 0.3094], ["Cd", "4a", 0, 0.4074, 0.1481], ["Sb", "4a", 0, 0.1669, 0.5499], ["Sb", "4a", 0, 0.4379, 0.5252]], "relaxed_in": "r²SCAN+rVV10", "starting_structure": "a calculated one, made by putting other elements into a structure from the Materials Project or the Crystallography Open Database and relaxing it with the learned potential PET-OMat"}, "values": {"band_gap_eV": 0.93, "gap_type": "indirect", "valence_top_at": "Γ", "conduction_bottom_at": "zone-boundary point k = (0, 1, 0)", "least_direct_gap_eV": 1.13, "least_direct_gap_at": "Γ", "band_gap_with_spin_orbit_eV": 0.74, "least_direct_gap_with_spin_orbit_eV": 0.95}, "ground_state": {"method": "r²SCAN+rVV10", "program": "dft", "energy_above_hull_meV_per_atom": 0, "band_gap_eV": 0.74, "band_gap_with_spin_orbit_eV": 0.57, "magnetic_order": "none"}, "run_times": {"this_property": ["HSE06 single point with band energies (10 atoms, 48 k-points, bands at 1 k-point): 15 s on 16 vCPUs (AMD EPYC).", "HSE06 single point (10 atoms, 36 k-points): 27 s on 16 vCPUs (Intel Xeon).", "HSE06+SOC single point (10 atoms, 36 k-points): 95 s on 16 vCPUs (AMD EPYC).", "Together these used 37 vCPU-minutes."]}}